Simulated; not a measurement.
{"formula": "BaW2TeO9", "space_group": "P2_1", "property": "point defect", "of": {"defect": "Te on Ba's site"}, "method": {"name": "HSE06 supercell at one k-point, with the atoms held where r²SCAN left them after a search in PBEsol, and corrected for its size", "program": "VASP 6.6.1, with our DFT code for the band gap and the permittivities, and pydefect 0.10.1 for the correction"}, "notes": ["Charges from +4 to −2 were calculated, in a supercell of 104 atoms whose images lie 11.6 Å apart. There, at one mean-value k-point, away from Γ, VASP relaxed 30 defect structures with PBEsol, and then, with r²SCAN, the best at each charge that the defect held. A relaxation stops, often at its first step in the second functional, once it is predicted to gain under 4 meV more in the first or 8 meV in the second, and that gain is counted. One that runs out of steps may have up to 50 meV left. The size correction (after Kumagai and Oba) uses a static permittivity of 13 to 23 by axis.", "Only the nearest neighbours are listed, so longer bonds may be left out.", "The remaining notes are on the crystal's structure and ground state.", "A real form can lie above another if it is made at high pressure or temperature. DFT can also misrank two forms, as r²SCAN puts rutile above anatase, and hcp Co above bcc.", "In a wide-gap oxide of Ti, V, Nb, Ta, Mo or W, the gap in r²SCAN is typically 0 to 15% below the measured edge of absorption, by our tests."], "caution": "Some of these results are doubtful; see the notes after them.", "structure": {"cell": {"a": 5.518, "b": 7.471, "c": 8.914, "beta": 90.38}, "sites": [["Ba", "2a", 0.2339, 0, 0.4372], ["W", "2a", 0.2797, 0.5201, 0.2638], ["W", "2a", 0.2777, 0.6985, 0.8243], ["Te", "2a", 0.1231, 0.2588, 0.9134], ["O", "2a", 0.0117, 0.144, 0.7037], ["O", "2a", 0.0399, 0.4813, 0.8289], ["O", "2a", 0.0494, 0.3413, 0.1254], ["O", "2a", 0.2074, 0.6779, 0.0564], ["O", "2a", 0.2123, 0.7195, 0.6314], ["O", "2a", 0.2692, 0.3719, 0.416], ["O", "2a", 0.4668, 0.9047, 0.8562], ["O", "2a", 0.4826, 0.0463, 0.1712], ["O", "2a", 0.478, 0.6844, 0.3334]], "relaxed_in": "r²SCAN", "starting_structure": "a measured one from the Crystallography Open Database"}, "values": {"host_band_gap_eV": 4.61, "stable_charges": null, "transition_levels": [{"charges": "+4/+2", "above_valence_band_eV": 0.77, "below_conduction_band_eV": 3.84}, {"charges": "+2/+1", "above_valence_band_eV": 2.75, "below_conduction_band_eV": 1.86}, {"charges": "+1/0", "above_valence_band_eV": 3.14, "below_conduction_band_eV": 1.47}, {"charges": "0/-1", "above_valence_band_eV": null, "below_conduction_band_eV": null}, {"charges": "-1/-2", "above_valence_band_eV": null, "below_conduction_band_eV": null}]}, "ground_state": {"method": "r²SCAN", "program": "our DFT code", "energy_above_hull_meV_per_atom": 8, "magnetic_order": "none"}, "notes_on_the_results": {"notes": ["VASP then ran HSE06 on seven of the defect's structures and on the perfect cell, with the atoms held. Those are the states that were stable in r²SCAN or might become so, and the hybrid hasn't tested any other charge. The valence-band top is the perfect cell's highest level, moved by r²SCAN's step from its k-point to the true top, and the gap of 4.6 eV is HSE06's by our DFT code. These values leave out spin–orbit coupling, which narrows the ground state's gap by 0.08 eV.", "The study in r²SCAN has these doubts. At a charge of −1, but for the move of the conduction-band bottom to HSE06's, electrons are bound hardly more deeply than in the perfect crystal, if at all, and may lie on the host. So that charge isn't counted. Whether a charge more negative than 0 is stable isn't known, since that turns on an energy that this method can't give. The hybrid ran only on its structures, so a level beside a charge of −1 isn't settled here either.", "As the Fermi level rises through the gap, the defect's charge seems to go from +4 to +2, then +1, then 0, then −1, then −2. (+4/+2) lies 0.77 eV above the valence-band top and 3.84 eV below the conduction-band bottom. It takes more than one electron at once (negative U), and there the charge +3 lies 0.39 eV higher. (+2/+1) lies 2.75 eV above the valence-band top and 1.86 eV below the conduction-band bottom. (+1/0) lies 3.14 eV above the valence-band top and 1.47 eV below the conduction-band bottom. (0/−1) isn't settled, and came out 3.80 eV above the valence-band top and 0.81 eV below the conduction-band bottom. (−1/−2) isn't settled, and came out 4.43 eV above the valence-band top and 0.18 eV below the conduction-band bottom.", "Counting from the valence-band top, the study from r²SCAN's energies, in the same gap, has (+4/+2) at 0.75 eV; (+2/+1) at 2.87 eV; (+1/0) at 2.88 eV; (0/−1) at 3.77 eV; (−1/−2) at 4.16 eV. Not all of that study's levels are settled.", "At a charge of +4, it has 5 O at 1.91 to 2.83 Å, where Ba had 11 O at 2.72 to 3.23 Å (of which 7 O are now 3.53 to 4.72 Å away), and lies 1.3 Å off the site, and one O atom has moved 1.3 Å off its site. At a charge of +2, it has 5 O at 1.90 to 2.84 Å, where Ba had 11 O at 2.72 to 3.23 Å (of which 7 O are now 3.08 to 4.59 Å away), and lies 1.3 Å off the site, and one Te atom has moved 0.9 Å towards the defect's site. At a charge of +1, with one unpaired electron and 78% of the atoms' spin on one W, it has 5 O at 1.91 to 2.96 Å, where Ba had 11 O at 2.72 to 3.23 Å (of which 7 O are now 3.18 to 4.62 Å away), and lies 1.4 Å off the site, and one Te atom has moved 0.9 Å towards the defect's site. At a charge of 0, it has 5 O at 1.95 to 3.14 Å, where Ba had 11 O at 2.72 to 3.23 Å (of which 6 O are now 3.09 to 3.81 Å away), and lies 0.7 Å off the site. At a charge of −1, with one unpaired electron and 63% of the atoms' spin on one W, it has 5 O at 1.99 to 3.13 Å, where Ba had 11 O at 2.72 to 3.23 Å (of which 6 O are now 3.05 to 3.78 Å away), and lies 0.7 Å off the site.", "At a charge of −1, HSE06 leaves a force of 1.0 eV/Å, net of any in the perfect cell, on an atom, so that state might gain up to some tenths of an eV by relaxing.", "That near the conduction-band bottom, and at so high a charge, (−1/−2) may not lie in the gap at all, given the error of the correction for the cell's size. Not every starting structure settled in the search for a distortion that traps an electron at a charge of +4, so a lower state at a charge of +3 may have been missed.", "In the study in r²SCAN, the last hole at a charge of +4 is bound hardly more deeply, if at all, than one that traps itself in the perfect crystal, which gains 0.71 eV with its self-interaction avoided. So it may belong or pass to the host, and that charge may not be stable. In such a compound of W, HSE06's gap may be too wide as well as too narrow, and the levels' depths err with it.", "The remaining notes are on the crystal's structure and ground state.", "The crystal lies 8 meV per atom above another structure of this formula, in space group Pnma."], "on_the_method": {"known_error": "This sort of defect wasn't checked systematically, but donors' levels deeper than 0.1 eV were 0.3 eV from measured ones on average, and anion vacancies' 0.5 eV."}}, "run_times": {"this_property": ["Our DFT code, HSE06 single point with band energies (26 atoms, 16 k-points, bands at 5 k-points): 3.2 min on 16 vCPUs (AMD EPYC).", "Our DFT code, r²SCAN single point with band energies (26 atoms, 48 k-points, bands at 4 k-points): 15 s on 16 vCPUs (AMD EPYC).", "Our DFT code, r²SCAN DFPT Γ-point phonons, permittivity and Born charges with their ground state (26 atoms, 24 k-points, further k-points of its own for the field's response): 88 s on 16 vCPUs (AMD EPYC).", "pydefect, finite-size charge corrections, 45 runs: 2 to 4 s each on 4 vCPUs (AMD EPYC), summing to 1.9 min.", "Its runs, timed or not, include those on the perfect crystal, and the semilocal search for the defect's structures."]}}